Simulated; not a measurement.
{"formula": "FrPd2O3", "space_group": "R-3m", "property": "band gap", "method": {"name": "HSE06, without phonons or spin–orbit coupling, but for the values that name the coupling", "program": "dft", "known_error": "We have no test on such crystals, and in our tests on nine compounds of Pd, Pt or Ir without moments, none an oxide, fluoride or chloride, HSE06 missed the measured gap by 0.3 eV on average, either way."}, "notes": ["The change that spin–orbit coupling makes to the gap is from HSE06 made self-consistent with it.", "Coordinates of k are in the reciprocal axes of the conventional cell.", "The remaining notes are on the crystal's structure and ground state.", "Nearly all the compounds of Fr from which the hull is built are copies of like elements' compounds, so a missing competing phase is likelier than usual."], "structure": {"cell": {"a": 6.242, "c": 20.628}, "sites": [["Fr", "6c", 0, 0, 0.1715], ["Pd", "3a", 0, 0, 0], ["Pd", "9e", 0.5, 0, 0], ["O", "18h", 0.1659, 0.8341, 0.7132]], "relaxed_in": "r²SCAN", "starting_structure": "a guess, made by putting other elements into another crystal's structure, with its cell estimated from like compounds, by learned potentials and a fit to DFT's volumes"}, "values": {"band_gap_eV": 1.91, "gap_type": "indirect", "valence_top_at": "zone-boundary point k = (0, 0, 1.5)", "conduction_bottom_at": "zone-boundary point k = (0.5, 0, 0.5)", "least_direct_gap_eV": 2.18, "least_direct_gap_at": "zone-boundary point k = (0, 0, 1.5)", "band_gap_with_spin_orbit_eV": 1.78, "least_direct_gap_with_spin_orbit_eV": 2.05}, "ground_state": {"method": "r²SCAN", "program": "dft", "energy_above_hull_meV_per_atom": 0, "band_gap_eV": 0.76, "band_gap_with_spin_orbit_eV": 0.65, "magnetic_order": "none"}, "run_times": {"this_property": ["HSE06 single point with band energies (12 atoms, 108 k-points, bands at 3 k-points): 53 s on 32 vCPUs (Intel Xeon).", "HSE06 single point with band energies (12 atoms, 25 k-points, bands at 3 k-points): 24 s on 16 vCPUs (Intel Xeon).", "HSE06+SOC single point with band energies (12 atoms, 25 k-points, bands at 3 k-points): 7.3 min on 32 vCPUs (Intel Xeon).", "Together these used 4.5 vCPU-hours."]}}